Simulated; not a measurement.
{"formula": "Li3In2(PO4)3", "space_group": "P2_1/c", "property": "band gap", "method": {"name": "HSE06, without phonons or spin–orbit coupling, but for the values that name the coupling", "program": "dft", "known_error": "In our tests on crystals other than halides to which it gave 4 to 6 eV, HSE06 missed 14 measured band gaps by 0.4 eV on average, nearly always too narrow, and 28 edges of absorption by as much, either way."}, "notes": ["Coordinates of k are in the reciprocal axes of the conventional cell."], "values": {"band_gap_eV": 5.86, "gap_type": "indirect", "valence_top_at": "zone-boundary point k = (0.5, 0.5, 0)", "conduction_bottom_at": "Γ", "least_direct_gap_eV": 5.97, "least_direct_gap_at": "Γ", "band_gap_with_spin_orbit_eV": 5.86}, "structure": {"cell": {"a": 8.57, "b": 8.913, "c": 14.941, "beta": 124.9}, "sites": [["Li", "4e", 0.0016, 0.2172, 0.18], ["Li", "4e", 0.2846, 0.0112, 0.8489], ["Li", "4e", 0.3989, 0.0846, 0.3152], ["In", "4e", 0.1371, 0.037, 0.3966], ["In", "4e", 0.3392, 0.0308, 0.1021], ["P", "4e", 0.0369, 0.609, 0.6537], ["P", "4e", 0.268, 0.1218, 0.6579], ["P", "4e", 0.4455, 0.7475, 0.4911], ["O", "4e", 0.0183, 0.7373, 0.194], ["O", "4e", 0.1342, 0.0047, 0.2499], ["O", "4e", 0.1364, 0.0773, 0.6952], ["O", "4e", 0.1437, 0.6163, 0.6005], ["O", "4e", 0.1611, 0.1012, 0.5358], ["O", "4e", 0.1668, 0.045, 0.9273], ["O", "4e", 0.2434, 0.6889, 0.9393], ["O", "4e", 0.3014, 0.208, 0.1835], ["O", "4e", 0.4062, 0.1281, 0.448], ["O", "4e", 0.4511, 0.0292, 0.7213], ["O", "4e", 0.4517, 0.6705, 0.4013], ["O", "4e", 0.4915, 0.6356, 0.582]], "relaxed_in": "r²SCAN", "starting_structure": "a calculated one from the Materials Project"}, "ground_state": {"method": "r²SCAN", "program": "dft", "energy_above_hull_meV_per_atom": 7, "band_gap_eV": 4.68, "magnetic_order": "none"}, "notes_on_the_results": {"notes": ["Spin–orbit coupling doesn't change the gap in r²SCAN on this structure, and so is taken not to change HSE06's."]}, "run_times": {"this_property": ["HSE06 single point with band energies (80 atoms, 8 k-points, bands at 4 k-points): 48 s on 32 vCPUs (AMD EPYC).", "r²SCAN+SOC single point with band energies (80 atoms, 12 k-points, with a search for the band edges over many further k-points): 2.4 min on 16 vCPUs (Intel Xeon).", "Together these used 64 vCPU-minutes.", "Of these, the runs added for a study of the band edges with spin–orbit coupling (methods run: r²SCAN+SOC) used 38 vCPU-minutes.", "A calculation may also rest on runs that weren't added for it."]}}